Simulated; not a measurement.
{"formula": "BaTcH9", "space_group": "P6_3/mmc", "property": "relaxed structure and formation energy", "method": {"name": "r²SCAN", "program": "dft", "known_error": "On compounds other than oxides and halides in our tests, it missed measured formation enthalpies by 0.06 eV per atom and volumes by 1.6% on average. Its competing phases and elements may have used any of our builds. Put on one zero, their energies agreed within 0.13 meV per atom in nine of ten, but about one magnetic run in fifty ended in another state."}, "notes": ["A learned potential took the relaxation's first steps, and DFT finished it. No distortion of lower symmetry was looked for, except any that an order of spins or orbitals brings, so the crystal may be unstable against one.", "The hull is built from a list of measured and predicted phases of these elements, in the same method. Most of those were relaxed by a learned potential and then loosely by DFT, which in a few left the potential's cell as it was.", "In our tests the cohesive energies of 22 transition metals missed by 0.4 eV per atom on average, and a compound carries its elements' errors in proportion.", "The density takes Tc's mass number as 98.", "The formation energy leaves out zero-point energy, which matters with so much hydrogen.", "A label such as H1 counts that element's sites, in the structure's order.", "The formation energy is relative to bcc Ba, hcp Tc and H₂ molecules.", "Our list of phases has no other structure of this formula, so none was compared.", "Technetium has no stable isotope, so this crystal is radioactive.", "The gap in r²SCAN is typically 20 to 30% too narrow, by our tests."], "structure": {"cell": {"a": 5.207, "c": 9.653}, "sites": [["Ba", "2a", 0, 0, 0], ["Tc", "2c", "1/3", "2/3", 0.25], ["H", "6h", 0.1515, 0.303, 0.25], ["H", "12k", 0.466, 0.932, 0.1276]], "relaxed_in": "r²SCAN", "before_relaxation": {"source": "a guess, made by putting other elements into another crystal's structure, and relaxing or resizing it with learned potentials", "space_group": "P6_3/mmc", "cell": {"a": 5.201, "c": 9.652}, "sites": [["Ba", "2a", 0, 0, 0], ["Tc", "2c", "1/3", "2/3", 0.25], ["H", "6h", 0.151, 0.302, 0.25], ["H", "12k", 0.468, 0.936, 0.129]]}}, "values": {"formation_energy_eV_per_atom": -0.298, "energy_above_hull_meV_per_atom": 0, "cohesive_energy_eV_per_atom": 2.96, "band_gap_eV": 3.84, "gap_is_direct": true, "least_direct_gap_eV": 3.84, "density_g_per_cm3": 3.58, "volume_Å3_per_atom": 10.3, "magnetic_order": "none", "dimensions_of_bonding": 3, "is_polar": false, "nearest_neighbours_Å": {"Tc–H": 1.64, "Ba–H": 2.77}, "neighbours": {"Ba": "18 H (6 at 2.77 and 12 at 2.90 Å)", "Tc": "9 H (3 at 1.64 and 6 at 1.68 Å) [TcH₉ tricapped trigonal prism]", "H1": "1 Tc at 1.64 Å and 2 Ba at 2.77 Å", "H2": "1 Tc at 1.68 Å and 2 Ba at 2.90 Å"}, "shortest_distances_of_other_pairs_Å": {"Ba–Tc": 3.86}, "lowest_mixture_of_other_formulas": [{"formula": "H2", "share_of_atoms": 0.511}, {"formula": "Ba2TcH6", "space_group": "Fm-3m", "share_of_atoms": 0.409, "formation_energy_eV_per_atom": -0.493, "structure_is_by_analogy": true}, {"formula": "Tc4H3", "space_group": "P2/m", "share_of_atoms": 0.08, "formation_energy_eV_per_atom": -0.088, "structure_is_from": "our own calculations"}], "energy_above_that_mixture_meV_per_atom": -89}, "notes_on_the_results": {"notes": ["Through its 18 H, Ba shares faces with 2 Ba and 6 Tc, and edges with 6 Ba. Through its 9 H, Tc shares faces with 6 Ba.", "The relaxed crystal is itself among the listed phases, one built by analogy with a form of BaReH₉.", "No moments survive from a start with parallel spins.", "The band gap is direct, at Γ."]}, "run_times": {"relaxation_and_ground_state": ["The learned potential PET-MAD, first guess at the structure, which DFT may not use (22 atoms): 12 s on 4 vCPUs (Intel Xeon).", "r²SCAN single point, 2 runs (22 atoms): 18 s (196 k-points) and 23 s (75 k-points, spin-polarised) on 4 vCPUs (Intel Xeon).", "r²SCAN relaxation (22 atoms, 75 k-points, 6 steps): 15 s on 4 vCPUs (Intel Xeon).", "r²SCAN single point with band energies (22 atoms, 75 k-points, bands at 48 k-points): 7 s on 16 vCPUs (Intel Xeon).", "r²SCAN single point with band energies (22 atoms, 75 k-points, bands at 3 k-points): 11 s on 4 vCPUs (Intel Xeon).", "Together these used 7.1 vCPU-minutes."]}}